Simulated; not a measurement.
{"formula": "SrBe2N2", "space_group": "I4/mcm", "property": "point defect", "of": {"defect": "N vacancy"}, "method": {"name": "DD-RSH-CAM supercell at one k-point, with the atoms held where r²SCAN left them after a search in PBEsol, and corrected for its size", "program": "VASP 6.6.1, with our DFT code for the band gap and the permittivities, and pydefect 0.10.1 for the correction", "known_error": "Seven anion vacancies' levels were 0.2 eV from measured ones on average."}, "notes": ["Charges from +3 to +1 were calculated, in a supercell of 80 atoms whose images lie 10.9 Å apart. There, at one mean-value k-point, away from Γ, VASP relaxed six defect structures with PBEsol, and then, with r²SCAN, the best at each charge that the defect held. A relaxation stops, often at its first step in the second functional, once it is predicted to gain under 4 meV more in the first or 8 meV in the second, and that gain is counted. One that runs out of steps may have up to 50 meV left. The size correction (after Kumagai and Oba) uses a static permittivity of 10.3 to 15.2 by axis.", "A shallow level's depth isn't the hybrid's own, since the model takes its mass and permittivity from the study in r²SCAN.", "The remaining notes are on the crystal's structure and ground state.", "The gap in r²SCAN is typically 20 to 30% too narrow, by our tests."], "caution": "Some of these results are doubtful; see the notes after them.", "values": {"host_band_gap_eV": 3.84, "stable_charges": [3, 2, 1, 0], "further_charges_may_be_stable": true, "transition_levels": [{"charges": "+3/+2", "above_valence_band_eV": 0.92, "below_conduction_band_eV": 2.92}, {"charges": "+2/+1", "above_valence_band_eV": 1.54, "below_conduction_band_eV": 2.3}, {"charges": "+1/0", "above_valence_band_eV": 3.8, "below_conduction_band_eV": 0.04, "kind": "shallow donor"}]}, "structure": {"cell": {"a": 5.598, "c": 7.564}, "sites": [["Sr", "4a", 0, 0, 0.25], ["Be", "8h", 0.127, 0.627, 0], ["N", "8h", 0.3321, 0.8321, 0]], "relaxed_in": "r²SCAN", "starting_structure": "a measured one from the Crystallography Open Database"}, "ground_state": {"method": "r²SCAN", "program": "our DFT code", "energy_above_hull_meV_per_atom": 0, "magnetic_order": "none"}, "notes_on_the_results": {"notes": ["VASP then ran DD-RSH-CAM on three of the defect's structures and on the perfect cell, with the atoms held. Those are the states that were stable in r²SCAN or might become so, and the hybrid hasn't tested any other charge. The valence-band top is the perfect cell's highest level, moved by r²SCAN's step from its k-point to the true top, and the gap of 3.8 eV is DD-RSH-CAM's by our DFT code. DD-RSH-CAM's share of exact exchange falls from 100% at short range to 22% at long range, which is the inverse of the crystal's electronic permittivity, and is half way between at 0.4 Å.", "As the Fermi level rises through the gap, the defect's charge goes from +3 to +2, then +1, then 0. (+3/+2) lies 0.92 eV above the valence-band top and 2.92 eV below the conduction-band bottom. (+2/+1) lies 1.54 eV above the valence-band top and 2.30 eV below the conduction-band bottom. (+1/0) is shallow: no supercell had that charge, and a hydrogen-like model with a calculated band mass of 0.42 free-electron masses binds it by roughly 0.041 eV. No negative state was found to be stable in the gap.", "Counting from the valence-band top, the study from r²SCAN's energies, in HSE06's gap of 3.1 eV, has (+3/+2) at 0.51 eV; (+2/+1) at 1.13 eV; (+1/0) shallow, about 0.041 eV from the conduction-band bottom by a hydrogen-like model. That puts (+3/+2) 2.55 eV and (+2/+1) 1.93 eV below HSE06's conduction-band bottom.", "At a charge of +3, its 3 nearest Be (at first 1.62 to 1.67 Å away) move about 0.35 Å outwards. At a charge of +2, with one unpaired electron and 71% of the atoms' spin on three Be and five N, its 3 nearest Be (at first 1.62 to 1.67 Å away) move about 0.25 Å outwards. At a charge of +1, its 3 nearest Be (at first 1.62 to 1.67 Å away) move about 0.1 Å outwards.", "No run was made at a charge of 0, so a deeper state there isn't ruled out. No run was made at a negative charge, since the search stops where PBEsol shows no level of the defect's own for more electrons, so such a state isn't ruled out. No search was made for a distortion that traps its electron on the host's atoms, and one so light is taken to stay free."]}, "run_times": {"this_property": ["Our DFT code, r²SCAN DFPT permittivity and Born charges with their ground state (10 atoms, 5×5×5 k-mesh, further k-points of its own for the field's response): 5 s on 16 vCPUs (AMD EPYC).", "Our DFT code, RPA@r²SCAN dielectric matrix at one q-point with its ground state (10 atoms, 4 k-points, 1,064 empty bands, 150 eV screening cutoff): 7 s on 16 vCPUs (AMD EPYC).", "Our DFT code, DD-RSH-CAM single point (10 atoms, 75 k-points): 14 s on 16 vCPUs (AMD EPYC).", "Our DFT code, DD-RSH-CAM's screened stand-in single point with band energies (10 atoms, 75 k-points, bands at 6 k-points): 35 s on 16 vCPUs (AMD EPYC).", "Our DFT code, r²SCAN single point (10 atoms, 75 k-points): 5 s on 4 vCPUs (Intel Xeon 6975P-C).", "Our DFT code, HSE06 single point with band energies (10 atoms, 75 k-points, bands at 6 k-points): 44 s on 16 vCPUs (AMD EPYC).", "Our DFT code, r²SCAN single point with band energies (10 atoms, 6×6×6 k-mesh, bands at 4 k-points): 7 s on 4 vCPUs (Intel Xeon 6975P-C).", "Our DFT code, r²SCAN DFPT Γ-point phonons, permittivity and Born charges with their ground state (10 atoms, 5×5×5 k-mesh, further k-points of its own for the field's response): 14 s on 16 vCPUs (AMD EPYC).", "pydefect, finite-size charge corrections, 12 runs: 2 to 3 s each on 4 vCPUs, summing to 26 s.", "Its runs, timed or not, include those on the perfect crystal, and the semilocal search for the defect's structures."]}}